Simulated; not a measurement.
{"formula": "CrTi2S6", "space_group": "C2/m", "property": "surface energy and work function", "of": {"face": "(2 0 -1)", "termination": "3 S, with CrTi2 at 1.42 Å beneath it as cut"}, "method": {"name": "r²SCAN+rVV10 on a slab", "program": "dft", "known_error": "In our r²SCAN tests on four faces of Fe and Ni, work functions were 0.25 to 1.0 eV too low, and Fe's mean surface energy matched measurement; other magnets' are untested."}, "notes": ["The slab was started in the crystal's magnetic order, and no other was tried at the face.", "The surface stress is rough: in our test on one face of a metal, it went from 0.8 to 1.9 N/m with the mesh and the thickness.", "Layers, chains or molecules can stay where the learned potential left them, with forces under the limit, so the outer atoms' moves are unsure.", "The moments are sizes, for each element's outermost atoms, however deep those lie. Each is within a sphere whose radius is about 0.4 of its atom's shortest bond, so a change in that bond at the face changes the value by that alone.", "The cut breaks no bond between nearest neighbours.", "The slab is bare and stoichiometric. A learned potential (PET-OMat) chose its cut and starting positions, from which r²SCAN+rVV10 relaxed it. A reconstruction may have been missed, and no other thickness was tried.", "The remaining notes are on the crystal's structure and ground state.", "Without a U, r²SCAN+rVV10 can turn an insulating sulfide or selenide with moments into a metal, as r²SCAN did GaV₄S₈ in our tests, though most such metals had no gap in HSE06 either.", "r²SCAN+rVV10 can give a metal moments that are too large, or that the real one lacks, and can choose the wrong order."], "caution": "The crystal's structure or ground state is in some doubt; see the notes after the results.", "values": {"surface_energy_J_per_m2": 0.17, "cleavage_energy_meV_per_A2": 20.7, "work_function_eV": 6.58, "tensile_surface_stress_averaged_over_directions_N_per_m": 0.3, "outer_atoms_move_out_from_slab_middle_A": {"S": 0.04}, "moment_within_spheres_of_topmost_atoms_μB": {"Cr": 2.44}, "their_moment_within_spheres_in_the_crystal_μB": {"Cr": 2.45}}, "structure": {"cell": {"a": 15.277, "b": 3.379, "c": 7.028, "beta": 108}, "sites": [["Cr", "2a", 0, 0, 0], ["Ti", "4i", 0.338, 0, 0.6728], ["S", "4i", 0.1628, 0, 0.0844], ["S", "4i", 0.169, 0, 0.5775], ["S", "4i", 0.5, 0, 0.7615]], "relaxed_in": "r²SCAN+rVV10", "starting_structure": "a calculated one from the Alexandria database", "slab": {"atoms": 18, "thickness_A": 11.8, "surface_cell": {"a": 3.38, "b": 8.8, "gamma": 78.9}}}, "ground_state": {"method": "r²SCAN+rVV10", "program": "dft", "energy_above_hull_meV_per_atom": 63, "magnetic_order": "ferromagnetic", "kind_of_order_is_decided_in_this_method": false}, "notes_on_the_results": {"notes": ["The remaining notes are on the crystal's structure and ground state.", "The magnetic order is undecided, since the lowest states are too close to rank with confidence."]}, "run_times": {"this_property": ["The learned potential PET-OMat, first guess at the structure, which DFT may not use (9 atoms): 8 s on 4 vCPUs (AMD EPYC).", "The learned potential PET-OMat, screening and relaxations of candidate slabs, 3 runs (at most 96 atoms): from 1.9 min (1 face) to 3.2 min (16 faces) on 16 vCPUs (Intel Xeon), summing to 7.1 min.", "r²SCAN+rVV10 relaxation in a fixed cell, 5 runs (spin-polarised, cell with vacuum): from 22 s (18 atoms, 55 k-points, 4 steps) to 8.0 min (54 atoms, 18 k-points, 8 steps) on 16 vCPUs, summing to 18 min.", "r²SCAN+rVV10 single point, 10 runs (spin-polarised): from 58 s (18 atoms, 112 k-points, cell with vacuum) to 5.7 min (54 atoms, 32 k-points, cell with vacuum) on 16 vCPUs (Intel Xeon), summing to 22 min.", "Together these used 13 vCPU-hours.", "These runs were for 5 cuts of its faces together."]}}